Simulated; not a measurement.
{"formula": "K2NpPuSe4", "space_group": "P2/m", "property": "Bader charges", "method": {"name": "r²SCAN+rVV10, with Bader's analysis of the density", "program": "our DFT code", "known_error": "In our tests on over 100 crystals, our DFT code's and VASP's mean charges of an element differed by 0.01 e in the median, and by about 0.3 e at most, in perchlorates, where our DFT code's match a calculation with all the electrons."}, "notes": ["A Bader charge is not an oxidation state: in a salt it's usually smaller, and in an alloy it also counts how the atoms share the space.", "Our own script averages the atoms' charges, and gives any maximum of the density on a bond between two like atoms of a non-metal or metalloid to those atoms.", "The values leave out spin–orbit coupling.", "The remaining notes are on the crystal's structure and ground state.", "A partly filled 5f shell has several states in r²SCAN, and a calculation can end in one that is up to 0.1 eV per atom above the lowest, with another gap and another ranking of the magnetic orders.", "The ground state's moments on neptunium and plutonium are the spins alone, without the orbital moments that spin–orbit coupling brings. The real moments on neptunium and plutonium, and their order, may be quite different, or they may vanish.", "r²SCAN puts the filled 5f levels of neptunium and plutonium too high and the empty ones too low, so the real gap may be much wider than r²SCAN's.", "r²SCAN+rVV10 can choose the wrong magnetic order, or give one to a crystal that really has none."], "values": {"mean_charges_e": {"K": 0.8, "Np": 1.81, "Pu": 1.73, "Se": -1.28}, "mean_basin_volumes_Å3": {"K": 21.5, "Np": 22.3, "Pu": 22.0, "Se": 38.5}}, "structure": {"cell": {"a": 7.416, "b": 4.319, "c": 7.928, "beta": 108.34}, "sites": [["K", "1a", 0, 0, 0], ["K", "1e", 0.5, 0.5, 0], ["Np", "1f", 0, 0.5, 0.5], ["Pu", "1g", 0.5, 0, 0.5], ["Se", "2m", 0.2377, 0, 0.7115], ["Se", "2n", 0.2636, 0.5, 0.2892]], "relaxed_in": "r²SCAN+rVV10", "starting_structure": "a calculated one from the Alexandria database"}, "ground_state": {"method": "r²SCAN+rVV10", "program": "our DFT code", "energy_above_hull_meV_per_atom": 0, "magnetic_order": "ferromagnetic"}, "run_times": {"this_property": ["Our DFT code, r²SCAN+rVV10 single point with Bader charges (8 atoms, 192 k-points, spin-polarised): 5.0 min on 16 vCPUs (Intel Xeon)."]}}